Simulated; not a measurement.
{"formula": "NaBCl4", "space_group": "I-42m", "property": "Bader charges", "method": {"name": "r²SCAN, with Bader's analysis of the density", "program": "our DFT code", "known_error": "In our tests on over 100 crystals, our DFT code's and VASP's mean charges of an element differed by 0.01 e in the median, and by about 0.3 e at most, in perchlorates, where our DFT code's match a calculation with all the electrons."}, "notes": ["A Bader charge is not an oxidation state: in a salt it's usually smaller, and in an alloy it also counts how the atoms share the space.", "Our own script averages the atoms' charges, and gives any maximum of the density on a bond between two like atoms of a non-metal or metalloid to those atoms.", "The remaining notes are on the crystal's structure and ground state.", "The gap of a halide in r²SCAN is typically 25 to 35% too narrow, by our tests."], "structure": {"cell": {"a": 6.212, "c": 7.276}, "sites": [["Na", "2a", 0, 0, 0], ["B", "2b", 0, 0, 0.5], ["Cl", "8i", 0.172, 0.172, 0.3509]], "relaxed_in": "r²SCAN", "starting_structure": "a calculated one, made by putting other elements into a structure from the Materials Project or the Crystallography Open Database and relaxing it with the learned potential PET-OMat"}, "values": {"mean_charges_e": {"Na": 0.91, "B": 2.04, "Cl": -0.74}, "mean_basin_volumes_Å3": {"Na": 10.4, "B": 2.5, "Cl": 31.7}}, "ground_state": {"method": "r²SCAN", "program": "our DFT code", "energy_above_hull_meV_per_atom": 13, "magnetic_order": "none"}, "notes_on_the_results": {"notes": ["The remaining notes are on the crystal's structure and ground state.", "Another structure of this formula, one built by analogy with a form of LiGaCl₄, in space group P2_1/c, lies 10 meV per atom below the crystal."]}, "run_times": {"this_property": ["Our DFT code, r²SCAN single point with Bader charges (6 atoms, 7×7×7 k-mesh): 22 s on 4 vCPUs (Intel Xeon)."]}}